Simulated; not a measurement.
{"formula": "Cd", "space_group": "P6_3/mmc", "property": "surface energy and work function", "of": {"face": "(1 0 -1 0)", "termination": "Cd, with Cd at 0.85 Å beneath it as cut"}, "method": {"name": "r²SCAN on a slab", "program": "dft", "known_error": "In our r²SCAN tests, work functions were 0.2 eV too low on average and up to 0.7 (37 faces of 16 crystals), and five elements' mean surface energies within 21% of measurement; compounds' are untested."}, "notes": ["The surface stress is rough: in our test on one face of a metal, it went from 0.8 to 1.9 N/m with the mesh and the thickness.", "The cut breaks 34.7 Cd–Cd (2.96 to 3.38 Å) bonds per nm², for the two new faces together.", "The slab is bare and stoichiometric. A learned potential (PET-OMat) chose its cut and starting positions, from which r²SCAN relaxed it, with its middle held. A reconstruction may have been missed, and no other thickness was tried."], "structure": {"cell": {"a": 2.956, "c": 5.846}, "sites": [["Cd", "2c", "1/3", "2/3", 0.25]], "relaxed_in": "r²SCAN", "starting_structure": "a measured one from the Crystallography Open Database", "slab": {"atoms": 12, "thickness_A": 15.4, "surface_cell": {"a": 2.96, "b": 5.85, "gamma": 90.0}}}, "values": {"surface_energy_J_per_m2": 0.6, "work_function_eV": 4.07, "tensile_surface_stress_averaged_over_directions_N_per_m": 2.4, "outer_atoms_move_out_from_slab_middle_A": {"Cd": 0.02}}, "measured": ["The measured work function is 4.08 eV, from the contact potential against barium, on a film (Anderson, Physical Review, 1955).", "A measured value depends on the face, and on how clean and flat the surface was.", "Measured on Cd (phase not stated): mean surface energy 0.67 J/m² (573 K).", "Measured on Cd (P63/mmc): work function 4.08 eV.", "Measured on Cd (P63/mmc): work function 4.11 eV (photoelectric)."], "ground_state": {"method": "r²SCAN", "program": "dft", "energy_above_hull_meV_per_atom": 0, "magnetic_order": "none"}, "run_times": {"this_property": ["The learned potential PET-OMat, first guess at the structure, which DFT may not use (2 atoms): 10 s on 4 vCPUs (AMD EPYC).", "The learned potential PET-OMat, screening and relaxations of candidate slabs, 3 runs (at most 112 atoms): from 18 s (1 face) to 2.2 min (12 faces) on 16 vCPUs, summing to 2.9 min.", "r²SCAN relaxation in a fixed cell (6 atoms, 169 k-points, cell with vacuum, 7 steps): 16 s on 4 vCPUs (Intel Xeon).", "r²SCAN relaxation in a fixed cell, 3 runs (cell with vacuum): from 17 s (12 atoms, 91 k-points, 5 steps) to 64 s (14 atoms, 78 k-points, 11 steps) on 16 vCPUs, summing to 1.9 min.", "r²SCAN single point, 4 runs: from 7 s (2 atoms, 4,332 k-points) to 33 s (2 atoms, 4,788 k-points) on 4 vCPUs (Intel Xeon), summing to 78 s.", "r²SCAN single point, 3 runs (cell with vacuum): from 10 s (12 atoms, 190 k-points) to 76 s (14 atoms, 171 k-points) on 16 vCPUs, summing to 2.3 min.", "Together these used 2.0 vCPU-hours.", "These runs were for 4 cuts of its faces together."]}}